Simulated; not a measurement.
{"formula": "Na3Sc3TiS8", "space_group": "R-3m", "property": "orbital make-up of the electronic states", "method": {"name": "r²SCAN, with Löwdin's projections of the states", "program": "our DFT code", "known_error": "In our tests on 61 crystals, our DFT code and VASP agreed within 0.05 eV on a centre and 1 point on a share nine times in ten, but another choice of orbitals often changes a share by 10 to 60% of itself, and typically moves a centre by 0.1 eV, or by 0.3 for an early metal's d and 0.7 for a metal's p."}, "notes": ["Our DFT code projects the states on free atoms' orbitals, made orthogonal by Löwdin's method, and our own script averages over energy, so counts and shares are approximate.", "A shell's centre is the mean energy of the middle 80% of its filled states, over all its element's atoms, and its marks are the means around their 10% and 90% points. Its count includes its share of the bonds, so a formally empty shell has one too.", "Energies are from the valence-band top, and states are counted down to −17 eV. A shell may have gaps between its marks, so its centre is a mean and needn't be a level. Weight in a distant band can pull a mark far out, and the centre too.", "The shares of the highest filled and the lowest empty state are means over any states that are degenerate with them. Those within 0.3 eV can differ, since a flatter band nearby can outweigh that state.", "The rest of the states lies in shells that aren't named, such as most elements' outer s, or in no orbital, as between the atoms. Most metals' empty p shells aren't projected on, so their neighbours' counts and shares take in part of that weight.", "The d shell of Sc is wide enough to take in part of the neighbours' states, so its weight in the filled states can be too high.", "The remaining notes are on the crystal's structure and ground state.", "The gap in r²SCAN is typically 20 to 30% too narrow, by our tests."], "values": {"filled_shells": {"Sc 3d": {"electrons_per_atom": 1.6, "centre_eV": null, "lower_mark_eV": null, "upper_mark_eV": -1.3}, "Ti 3d": {"electrons_per_atom": 2.5, "centre_eV": null, "lower_mark_eV": null, "upper_mark_eV": -1.7}, "S 3p": {"electrons_per_atom": 4.9, "centre_eV": -2.16, "lower_mark_eV": -3.5, "upper_mark_eV": -0.8}}, "shares_within_0.3_eV_of_the_valence_band_top_percent": {"S 3p": 95, "Sc 3d": 3, "Ti 3d": 1, "the rest": 1}, "shares_within_0.3_eV_of_the_conduction_band_bottom_percent": {"Ti 3d": 73, "S 3p": 11, "Sc 3d": 11, "the rest": 5}, "shares_of_the_highest_filled_state_percent": {"S 3p": 99, "the rest": 1}, "shares_of_the_lowest_empty_state_percent": {"Ti 3d": 64, "Sc 3d": 21, "S 3p": 10, "the rest": 5}}, "structure": {"cell": {"a": 7.383, "c": 19.965}, "sites": [["Na", "9d", 0.5, 0, 0.5], ["Sc", "9e", 0.5, 0, 0], ["Ti", "3a", 0, 0, 0], ["S", "6c", 0, 0, 0.2609], ["S", "18h", 0.1597, 0.8403, 0.0696]], "relaxed_in": "r²SCAN", "starting_structure": "a calculated one from the Alexandria database"}, "ground_state": {"method": "r²SCAN", "program": "our DFT code", "energy_above_hull_meV_per_atom": 11, "magnetic_order": "none"}, "notes_on_the_results": {"notes": ["Part of Sc 3d lies far down, among the s bands, which pull its lower mark down to −9.2 eV, and can pull its centre too, which comes out at −2.75 eV, so neither is given as a value.", "Part of Ti 3d lies far down, among the s bands, which pull its lower mark down to −7.0 eV, and can pull its centre too, which comes out at −2.69 eV, so neither is given as a value."]}, "run_times": {"this_property": ["Our DFT code, r²SCAN single point with density of states (15 atoms, 4×4×4 k-mesh, 9×9×9 k-mesh for the density of states): 20 s on 16 vCPUs (Intel Xeon)."]}}